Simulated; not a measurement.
{"formula": "Mg5Pd6As", "space_group": "Cmmm", "property": "electric field gradients and quadrupole couplings", "method": {"name": "r²SCAN", "program": "dft", "known_error": "In our tests on 74 crystals, 83 quadrupole couplings of various elements lay typically 10% from the measured ones, and within 25% four times in five, though small ones can be far off."}, "notes": ["The gradients are for atoms at rest. Vzz is the tensor's principal value of largest size. A coupling is the size of eQVzz/h, for the isotope's tabulated quadrupole moment Q (Stone, IAEA, INDC(NDS)-0833, 2021). A site's number counts its element's sites in the structure's order."], "caution": "Some of these results are doubtful; see the notes after them.", "values": {"sites": {"Mg1": {"Vzz_1e21_V_per_m2": 1.07, "asymmetry": 0.31, "isotope": "25Mg", "quadrupole_coupling_size_MHz": 5.14, "highest_NQR_line_MHz": 1.52}, "Mg2": {"Vzz_1e21_V_per_m2": -0.14, "asymmetry": 0.49, "isotope": "25Mg", "quadrupole_coupling_size_MHz": 0.685, "highest_NQR_line_MHz": 0.197}, "Mg3": {"Vzz_1e21_V_per_m2": -0.33, "asymmetry": 0.6, "isotope": "25Mg", "quadrupole_coupling_size_MHz": 1.58, "highest_NQR_line_MHz": 0.447}, "Pd1": {"Vzz_1e21_V_per_m2": null}, "Pd2": {"Vzz_1e21_V_per_m2": null}, "As": {"Vzz_1e21_V_per_m2": 1.62, "asymmetry": 0.38, "Vzz_axis": "along c", "isotope": "75As", "quadrupole_coupling_size_MHz": 12.2, "highest_NQR_line_MHz": 6.22}}}, "structure": {"cell": {"a": 4.484, "b": 13.452, "c": 6.222}, "sites": [["Mg", "2a", 0, 0, 0], ["Mg", "4i", 0, 0.3308, 0], ["Mg", "4j", 0, 0.3312, 0.5], ["Pd", "4l", 0, 0.5, 0.2536], ["Pd", "8n", 0, 0.1634, 0.255], ["As", "2d", 0, 0, 0.5]], "relaxed_in": "r²SCAN", "starting_structure": "a calculated one from the Alexandria database"}, "ground_state": {"method": "r²SCAN", "program": "dft", "energy_above_hull_meV_per_atom": 36, "magnetic_order": "none"}, "notes_on_the_results": {"notes": ["In 10²¹ V/m², Vzz comes out as +2.89 (asymmetry 0.50) at Pd1 and −1.62 (asymmetry 0.67) at Pd2. That isn't given as a value, since it's what is left of large parts that cancel, on which our codes have disagreed.", "At As, a coarser mesh of k-points changes the gradient by 8%.", "By Löwdin's projections, As's p orbital along the axis of Vzz holds 1.29 electrons, and the two across it 1.32 each on average. These counts move charge from anions to cations, so they compare only between sites with like neighbours, and to about 0.03 electron. In our tests an imbalance of under 0.2 electron followed the gradient poorly.", "At Mg1, Mg2 and Mg3, a coarser mesh of k-points may change the gradient by up to a quarter, or by 0.04 × 10²¹ V/m² where it is small."]}, "run_times": {"this_property": ["r²SCAN single point with electric field gradients, 2 runs (12 atoms): 11 s (480 k-points) and 20 s (960 k-points) on 16 vCPUs (AMD EPYC).", "r²SCAN single point (12 atoms, 480 k-points): 19 s on 16 vCPUs (Intel Xeon).", "Together these used 13 vCPU-minutes."]}}